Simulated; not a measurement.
{"formula": "ScTiS", "space_group": "P4/nmm", "property": "magnetic moments under pressure", "method": {"name": "r²SCAN, from cells of slightly less and more volume with the shape and atoms relaxed, at 0 K", "program": "dft", "known_error": "In our tests of r²SCAN on three strongly magnetic metals, the net moment's fall with pressure was within 12% of the measured one in two of them, but three times too small in YFe₂, and in 29 crystals whose d ln m/d ln V was 1 or more, another meta-GGA found no magnetic order in half, and typically differed by a factor of two in the rest."}, "notes": ["The remaining notes are on the crystal's structure and ground state.", "r²SCAN can give a metal moments that are too large, or that the real one lacks, and can choose the wrong order."], "values": {"log_moment_slope_with_log_volume": 1.35, "hydrostatic_bulk_modulus_GPa": 101}, "structure": {"origin_choice": 2, "cell": {"a": 3.61, "c": 8.364}, "sites": [["Sc", "2c", 0.25, 0.25, 0.1922], ["Ti", "2c", 0.25, 0.25, 0.5641], ["S", "2c", 0.25, 0.25, 0.8622]], "relaxed_in": "r²SCAN", "starting_structure": "a calculated one from the Alexandria database"}, "ground_state": {"method": "r²SCAN", "program": "dft", "energy_above_hull_meV_per_atom": 57, "magnetic_order": "antiferromagnetic"}, "notes_on_the_results": {"notes": ["With 2% less and more volume (steps of 0.02 in ln V), and the shape and atoms relaxed, in the same magnetic order, the pressure changes by +2.10 and −1.92 GPa, which is a bulk modulus of 101 GPa. Each 1% of volume changes a by 0.31% and c by 0.39%.", "The integral of the spin density's size, which is 0.38 μB per atom, changes by −2.63% when squeezed and by +2.75% when stretched, so d ln m/d ln V is 1.35."]}, "run_times": {"this_property": ["r²SCAN relaxation in a fixed cell, 8 runs (12 atoms, 392 k-points, spin-polarised): from 19 s (2 steps) to 49 s (3 steps) on 16 vCPUs (Intel Xeon), summing to 3.7 min."]}}